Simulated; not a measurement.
{"formula": "Li5MnBr8", "space_group": "Cmmm", "property": "magnetic ground state among collinear orders", "method": {"name": "r²SCAN+U (U = 1.7 eV on Mn)", "program": "dft", "known_error": "On oxides and halides with a U in our tests, it told rightly whether a magnet has a net moment or is an antiferromagnet in 158 of 184, missed measured ordered moments by 0.3 μB on average, and gave an order to 10 of 11 that really have none. Its competing phases and elements may have used any of our builds. Put on one zero, their energies agreed within 0.13 meV per atom in nine of ten, but about one magnetic run in fifty ended in another state."}, "notes": ["The moments are spins alone, and a site's is that within a sphere whose radius is about 0.4 of its atom's shortest bond.", "A label such as Br2 counts that element's sites, in the structure's order.", "In our tests on five chlorides and bromides, the gap in r²SCAN with a U was up to 1.5 eV too narrow."], "caution": "Some of these results are doubtful; see the notes after them.", "values": {"magnetic_order": "antiferromagnetic", "kind_of_order_is_decided_in_this_method": false, "net_moment_μB_per_formula_unit": 0.0, "site_moments_μB": {"Mn": [4.04, -4.04], "Br2": [0.04, -0.04], "Br3": [0.07, -0.07]}, "list_of_orders": [{"order": "the ground state's order (spins opposed in half of the Mn–Mn pairs at 6.82 Å and none at 7.59 Å)", "energy_meV_per_magnetic_atom": -0.4}, {"order": "spins opposed in all of the Mn–Mn pairs at 6.82 Å and all at 7.59 Å", "energy_meV_per_magnetic_atom": -0.4}, {"order": "spins opposed in all of the Mn–Mn pairs at 6.82 Å and none at 7.59 Å", "energy_meV_per_magnetic_atom": -0.3}, {"order": "parallel spins", "energy_meV_per_magnetic_atom": 0}]}, "structure": {"cell": {"a": 7.633, "b": 11.31, "c": 7.593}, "sites": [["Li", "2a", 0, 0, 0], ["Li", "8m", 0.25, 0.25, 0.2442], ["Mn", "2d", 0, 0, 0.5], ["Br", "4i", 0, 0.2496, 0], ["Br", "4j", 0, 0.243, 0.5], ["Br", "8o", 0.2329, 0, 0.2661]], "relaxed_in": "r²SCAN+U (U = 1.7 eV on Mn)", "starting_structure": "a guess, made by putting other elements into a structure that a learned potential had relaxed, and scaling its cell"}, "ground_state": {"method": "r²SCAN+U", "program": "dft", "energy_above_hull_meV_per_atom": 25}, "notes_on_the_results": {"notes": ["By their coarse meshes of k-points, the list's energies can be several meV off.", "The lowest orders that were compared lie within 1 meV per magnetic atom of each other, so in this method the crystal would order only below about 10 K, if at all, unless other pairs of spins couple more strongly.", "The magnetic order is undecided, since the lowest states are too close to rank with confidence. One of them has a net moment of 4.0 μB per formula unit, and the values are for another. Spins are opposed in half of the Mn–Mn pairs at 6.82 Å and in none at 7.59 Å. The spins form alternating (110) layers, 6.3 Å apart. With its spins parallel, the net moment is 4.00 μB per formula unit, which counts the spin outside the spheres too.", "This is the lowest state found from six collinear starts. The list's distances and energies, per Mn, are from rougher runs with fewer k-points, on the structure relaxed from parallel spins. With the full k-points, and relaxed only where that promised a gain, this state lies 0.4 meV per Mn below parallel spins. Relaxing this order promised next to no gain, so its structure is the one to which the parallel start relaxed. The gap depends on the order: in r²SCAN+U and on the same k-points, another state, with a net moment of 4.0 μB per formula unit, has a gap that is 0.13 eV narrower. In the rougher runs, an opposed order at 0.0 meV per Mn has a gap in r²SCAN+U that is 0.24 eV wider than parallel spins'. The list leaves out further states, from 0.0 up.", "The electrons with a U may settle in several states, and this is the lowest that a search found in this cell."]}}